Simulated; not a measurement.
{"formula": "Y2Ru2Ir3B4", "space_group": "Fmmm", "property": "optical response and colour of a metal", "method": {"name": "r²SCAN", "program": "dft", "known_error": "In our tests on 21 metals, its reflectance near 633 nm missed the measured one by 4 percentage points in the median, but by 19 to 28 in copper, TiN and AuAl₂, and in an earlier test by 38 in VN."}, "notes": ["The spectrum is that of independent particles, without local fields or spin–orbit coupling. The free electrons' damping isn't calculated, but taken as 0.1 eV. The transitions between bands are smeared by 0.1 eV, and their lifetimes, which would smooth peaks and dips, are left out.", "A reflectance is a flat surface's at normal incidence, and the colour is that of its mirror reflection in daylight. They and ε are means over polarisations. The film is free-standing and has that mean ε, and the sunlight is AM1.5G. The sphere is far smaller than the wavelength, and a value for a range is a mean over photon energy.", "The lowest plasmon is taken as the first energy at which ε₁ rises through zero with an ε₂ under 2, or under 5 if that zero is sharp. The strongest peak of energy loss can lie far higher. Over 8 eV ε₁ often grazes zero, so the plasmon can be many eV wide, and another zero could have counted. Its energy hasn't been tested against measurement."], "structure": {"cell": {"a": 5.461, "b": 9.619, "c": 11.492}, "sites": [["Y", "8i", 0, 0, 0.3617], ["Ru", "8e", 0.25, 0.25, 0], ["Ir", "4a", 0, 0, 0], ["Ir", "8f", 0.25, 0.25, 0.25], ["B", "16m", 0, 0.1596, 0.1309]], "relaxed_in": "r²SCAN", "starting_structure": "a calculated one from the Open Quantum Materials Database"}, "values": {"unscreened_plasma_energy_of_free_electrons_eV": 3.11, "least_unscreened_plasma_energy_over_polarisations_eV": 2.81, "polarisation_of_plasmon_and_onset": "along c", "lowest_plasmon_eV": 19.87, "interband_onset_eV": null, "reflectance_percent": {"450 nm": 48, "550 nm": 47, "633 nm": 47, "650 nm": 47}, "permittivity_at_633_nm": {"ε1": 6.9, "ε2": 18}, "interband_ε2": {"0.5 eV": 43, "0.75 eV": 44, "1 eV": 32, "1.25 eV": 26, "1.5 eV": 19, "2 eV": 19, "3 eV": 13, "5 eV": 8.8}, "colour_CIELAB": {"L*": 75, "a*": 1, "b*": 0, "C*": 1}, "sunlight_absorbed_by_an_opaque_piece_percent": 48, "daylight_through_a_10_nm_film_percent": 25, "width_of_hyperbolic_range_eV": 0.0, "absorption_of_a_small_sphere_in_water_um2_per_um3": {"400 to 700 nm": 14, "700 to 1350 nm": 6.0}, "mean_interband_ε2_from_800_to_2500_nm": 33}, "ground_state": {"method": "r²SCAN", "program": "dft", "energy_above_hull_meV_per_atom": 0, "magnetic_order": "none"}, "notes_on_the_results": {"notes": ["The free electrons' plasma energy is 3.11 eV (2.8 along a, 2.8 along b and 3.6 along c). The plasmon is given for light polarised along c, where the crystal conducts best. That polarisation's ε₁ first rises through zero at 0.50 eV, but with an ε₂ of 45 that is too damped to count as a plasmon. The lowest zero that is sharp, or has little loss, is the plasmon at 19.87 eV.", "For light polarised along c, the ε₂ of the transitions between bands is already over 1 at 0.3 eV, the lowest energy that is looked at, so no onset is given. A clear window, in which it stays under 1 just above the plasmon, is looked for only where the plasmon lies under 5 eV.", "At 633 nm, by axis, ε is 3.2 + 15i along a, 7.2 + 14i along b and 10 + 26i along c. Depending on the polarisation, it reflects 46% along a, 43% along b and 53% along c, a contrast of 11 points by the unrounded values.", "The absorption of a small sphere of it in water has no strong, clear peak between 0.5 and 5 eV, but rises to 42 μm² per μm³ by 5 eV. The sphere's plasmon needs ε₁ near −3.5 and a small ε₂.", "From 5.54 eV to 8 eV, the highest that is looked at, ε₁ is negative for one polarisation and positive for another, and that is the widest of several such stretches. But to count as hyperbolic it has to be larger in size than ε₂ in both, and no such range is 0.05 eV wide. Within that stretch it comes nearest at 7.60 eV, where ε is 1.3 + 6.1i along a, 0.26 + 7.7i along b and −1.7 + 7.0i along c."]}, "run_times": {"this_property": ["r²SCAN single point with independent-particle optics (11 atoms, 8×8×8 k-mesh, 83 empty bands): 25 min on 4 vCPUs (AMD EPYC)."]}}